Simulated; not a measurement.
{"formula": "BaAuGa11", "space_group": "C2/m", "property": "optical response and colour of a metal", "method": {"name": "r²SCAN", "program": "dft", "known_error": "In our tests on 21 metals, its reflectance near 633 nm missed the measured one by 4 percentage points in the median, but by 19 to 28 in copper, TiN and AuAl₂, and in an earlier test by 38 in VN."}, "notes": ["The spectrum is that of independent particles, without local fields or spin–orbit coupling. The free electrons' damping isn't calculated, but taken as 0.1 eV. The transitions between bands are smeared by 0.1 eV, and their lifetimes, which would smooth peaks and dips, are left out.", "A reflectance is a flat surface's at normal incidence, and the colour is that of its mirror reflection in daylight. They and ε are means over polarisations. The film is free-standing and has that mean ε, and the sunlight is AM1.5G. The sphere is far smaller than the wavelength, and a value for a range is a mean over photon energy.", "The lowest plasmon is taken as the first energy at which ε₁ rises through zero with an ε₂ under 2, or under 5 if that zero is sharp. The strongest peak of energy loss can lie far higher. Over 8 eV ε₁ often grazes zero, so the plasmon can be many eV wide, and another zero could have counted. Its energy hasn't been tested against measurement."], "values": {"unscreened_plasma_energy_of_free_electrons_eV": 5.81, "least_unscreened_plasma_energy_over_polarisations_eV": 5.26, "polarisation_of_plasmon_and_onset": "in the direction in which the crystal conducts best", "lowest_plasmon_eV": 12.75, "interband_onset_eV": null, "reflectance_percent": {"450 nm": 80, "550 nm": 80, "633 nm": 80, "650 nm": 80}, "permittivity_at_633_nm": {"ε1": -33, "ε2": 34}, "interband_ε2": {"0.5 eV": 144, "0.75 eV": 122, "1 eV": 89, "1.25 eV": 71, "1.5 eV": 59, "2 eV": 32, "3 eV": 12, "5 eV": 2.9}, "plasmonic_quality_−ε1/ε2_at_633_nm": 0.96, "colour_CIELAB": {"L*": 92, "a*": 0, "b*": 0, "C*": 0}, "sunlight_absorbed_by_an_opaque_piece_percent": 20, "daylight_through_a_10_nm_film_percent": 10, "width_of_hyperbolic_range_eV": 0.0, "absorption_of_a_small_sphere_in_water_um2_per_um3": {"400 to 700 nm": 6.1, "700 to 1350 nm": 1.7}, "mean_interband_ε2_from_800_to_2500_nm": 94}, "structure": {"cell": {"a": 5.292, "b": 12.627, "c": 8.167, "beta": 109.32}, "sites": [["Ba", "2a", 0, 0, 0], ["Au", "2d", 0, 0.5, 0.5], ["Ga", "2c", 0, 0, 0.5], ["Ga", "4e", 0.25, 0.25, 0], ["Ga", "8j", 0.1245, 0.3858, 0.2407], ["Ga", "8j", 0.1799, 0.1789, 0.3655]], "relaxed_in": "r²SCAN", "starting_structure": "a calculated one from the Alexandria database"}, "ground_state": {"method": "r²SCAN", "program": "dft", "energy_above_hull_meV_per_atom": 158, "magnetic_order": "none"}, "notes_on_the_results": {"notes": ["The free electrons' plasma energy is 5.81 eV (6.3 at 5° from a, 5.8 nearly perpendicular to the ab plane and 5.3 along b). The plasmon is given for light polarised in the direction in which the crystal conducts best. With the transitions between bands, the lowest plasmon lies at 12.75 eV, where that polarisation's ε₁ rises through zero and ε₂, with the free electrons' part, is 0.32.", "For light polarised in the direction in which the crystal conducts best, the ε₂ of the transitions between bands is already over 1 at 0.3 eV, the lowest energy that is looked at, so no onset is given. A clear window, in which it stays under 1 just above the plasmon, is looked for only where the plasmon lies under 5 eV.", "At 633 nm, depending on the polarisation, the reflectance runs from 78 to 82%, a contrast of 4 points.", "The absorption of a small sphere of it in water has no strong, clear peak between 0.5 and 5 eV, but rises to 79 μm² per μm³ by 5 eV. The sphere's plasmon needs ε₁ near −3.5 and a small ε₂."]}, "run_times": {"this_property": ["r²SCAN single point with independent-particle optics (13 atoms, 300 k-points, 168 bands, k·p interpolation between the k-points): 1.7 min on 16 vCPUs (Intel Xeon)."]}}